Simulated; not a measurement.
{"formula": "SrNi2Zn2", "space_group": "I4/mmm", "property": "Bader charges", "method": {"name": "r²SCAN, with Bader's analysis of the density", "program": "our DFT code", "known_error": "In our tests on over 100 crystals, our DFT code's and VASP's mean charges of an element differed by 0.01 e in the median, and by about 0.3 e at most, in perchlorates, where our DFT code's match a calculation with all the electrons."}, "notes": ["A Bader charge is not an oxidation state: in a salt it's usually smaller, and in an alloy it also counts how the atoms share the space.", "Our own script averages the atoms' charges, and gives any maximum of the density on a bond between two like atoms of a non-metal or metalloid to those atoms.", "Electrons between the atoms, as in an electride, count as an atom's unless the density has a maximum there."], "values": {"mean_charges_e": {"Sr": 1.34, "Ni": -0.63, "Zn": -0.04}, "mean_basin_volumes_Å3": {"Sr": 17.7, "Ni": 18.1, "Zn": 16.4}}, "structure": {"cell": {"a": 4.145, "c": 10.1}, "sites": [["Sr", "2a", 0, 0, 0], ["Ni", "4e", 0, 0, 0.3827], ["Zn", "4d", 0, 0.5, 0.25]], "relaxed_in": "r²SCAN", "starting_structure": "a calculated one from the Open Quantum Materials Database"}, "ground_state": {"method": "r²SCAN", "program": "our DFT code", "energy_above_hull_meV_per_atom": 105, "magnetic_order": "none"}, "run_times": {"this_property": ["Our DFT code, r²SCAN single point with Bader charges (5 atoms, 972 k-points): 15 s on 4 vCPUs (AMD EPYC)."]}}